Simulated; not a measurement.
{"formula": "CrSb2", "space_group": "Pnnm", "property": "the band gap in LAK, TASK, mTASK or HLE17, semilocal stand-ins for a hybrid", "method": {"name": "a meta-GGA made for gaps, starting from the crystal as relaxed in r²SCAN", "program": "VASP 6.6.1", "settings": {"functional": "TASK"}, "run_in": "TASK", "in_general": "Each meta-GGA is self-consistent on the ground state's structure and magnetic order, without spin–orbit coupling. Against measured gaps, our mean signed errors for s–p semiconductors and for insulators over 4.5 eV were: TASK +0.1 and −0.5 eV, mTASK +0.4 and +0.5, LAK −0.2 and −2.4, HLE17 −0.3 and −1.7, and r²SCAN −0.6 and −2.5. All were low for oxides with empty d shells, and TASK averaged −0.7 in oxides and fluorides. VASP gives the levels, and our own scripts find the band edges. Any check in GPAW calls Libxc through a wrapper of our own for LAK and HLE17, and makes some of its PAW files afresh."}, "values": {"band_gap_in_TASK_in_eV": 0, "excess_of_the_least_direct_gap_over_the_band_gap_in_TASK_in_eV": null}, "structure": {"cell": {"a": 6.085, "b": 6.952, "c": 3.323}, "sites": [["Cr", "2a", 0, 0, 0], ["Sb", "4g", 0.1767, 0.3648, 0]], "relaxed_in": "r²SCAN", "starting_structure": "a measured one from the Crystallography Open Database"}, "notes_on_the_results": {"notes": ["Band gap in TASK, by VASP, on the structure and in the magnetic order that r²SCAN gave: none, as the valence and conduction bands overlap, by at least 0.68 eV. It keeps the ground state's symmetry and order of moments, so a gapped state with the orbitals or the charges ordered otherwise would be missed.", "Band gap in r²SCAN itself, by our DFT code in the ground state: none, as the valence and conduction bands overlap, by at least 0.36 eV.", "Moments within atomic spheres in TASK: Cr 3.48 μB (r²SCAN has 3.09)."]}, "run_times": {"this_calculation": ["VASP, TASK ground state and band-edge search, including its r²SCAN start (12 atoms, 100 k-points, spin-polarised): 63 min on 16 vCPUs (AMD EPYC)."]}}